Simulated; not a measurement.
{"formula": "Hf5Bi", "space_group": "Cmmm", "property": "optical response and colour of a metal", "method": {"name": "r²SCAN", "program": "dft", "known_error": "In our tests on 21 metals, its reflectance near 633 nm missed the measured one by 4 percentage points in the median, but by 19 to 28 in copper, TiN and AuAl₂, and in an earlier test by 38 in VN."}, "notes": ["The spectrum is that of independent particles, without local fields or spin–orbit coupling. The free electrons' damping isn't calculated, but taken as 0.1 eV. The transitions between bands are smeared by 0.1 eV, and their lifetimes, which would smooth peaks and dips, are left out.", "A reflectance is a flat surface's at normal incidence, and the colour is that of its mirror reflection in daylight. They and ε are means over polarisations. The film is free-standing and has that mean ε, and the sunlight is AM1.5G. The sphere is far smaller than the wavelength, and a value for a range is a mean over photon energy.", "The lowest plasmon is taken as the first energy at which ε₁ rises through zero with an ε₂ under 2, or under 5 if that zero is sharp. The strongest peak of energy loss can lie far higher. Over 8 eV ε₁ often grazes zero, so the plasmon can be many eV wide, and another zero could have counted. Its energy hasn't been tested against measurement."], "values": {"unscreened_plasma_energy_of_free_electrons_eV": 2.85, "least_unscreened_plasma_energy_over_polarisations_eV": 2.52, "polarisation_of_plasmon_and_onset": "along a", "lowest_plasmon_eV": 17.03, "interband_onset_eV": null, "reflectance_percent": {"450 nm": 49, "550 nm": 49, "633 nm": 54, "650 nm": 54}, "permittivity_at_633_nm": {"ε1": 0.59, "ε2": 21}, "interband_ε2": {"0.5 eV": 72, "0.75 eV": 51, "1 eV": 38, "1.25 eV": 32, "1.5 eV": 26, "2 eV": 20, "3 eV": 17, "5 eV": 12}, "colour_CIELAB": {"L*": 76, "a*": 3, "b*": 1, "C*": 3}, "sunlight_absorbed_by_an_opaque_piece_percent": 44, "daylight_through_a_10_nm_film_percent": 24, "width_of_hyperbolic_range_eV": 0.0, "absorption_of_a_small_sphere_in_water_um2_per_um3": {"400 to 700 nm": 13, "700 to 1350 nm": 5.0}, "mean_interband_ε2_from_800_to_2500_nm": 41}, "structure": {"cell": {"a": 4.384, "b": 14.223, "c": 4.334}, "sites": [["Hf", "2a", 0, 0, 0], ["Hf", "4i", 0, 0.329, 0], ["Hf", "4j", 0, 0.1731, 0.5], ["Bi", "2c", 0.5, 0, 0.5]], "relaxed_in": "r²SCAN", "starting_structure": "a calculated one from the Alexandria database"}, "ground_state": {"method": "r²SCAN", "program": "dft", "energy_above_hull_meV_per_atom": 51, "magnetic_order": "none"}, "notes_on_the_results": {"notes": ["The free electrons' plasma energy is 2.85 eV (3.2 along a, 2.5 along b and 2.7 along c). The plasmon is given for light polarised along a, where the crystal conducts best. That polarisation's ε₁ first rises through zero at 1.28 eV, but with an ε₂ of 25 that is too damped to count as a plasmon. The lowest zero that is sharp, or has little loss, is the plasmon at 17.03 eV.", "For light polarised along a, the ε₂ of the transitions between bands is already over 1 at 0.3 eV, the lowest energy that is looked at, so no onset is given. A clear window, in which it stays under 1 just above the plasmon, is looked for only where the plasmon lies under 5 eV.", "At 633 nm, by axis, ε is 1.7 + 20i along a, −0.33 + 22i along b and 0.42 + 22i along c. Depending on the polarisation, it reflects 52% along a, 55% along b and 55% along c, a contrast of 4 points by the unrounded values.", "The absorption of a small sphere of it in water has no strong, clear peak between 0.5 and 5 eV, but rises to 47 μm² per μm³ by 5 eV. The sphere's plasmon needs ε₁ near −3.5 and a small ε₂.", "From 0.37 eV to 1.48 eV, ε₁ is negative for one polarisation and positive for another, and that is the widest of several such stretches. But to count as hyperbolic it has to be larger in size than ε₂ in both, and no such range is 0.05 eV wide. Within that stretch it comes nearest at 0.72 eV, where ε is −22 + 49i along a, 17 + 55i along b and 3.8 + 57i along c."]}, "run_times": {"this_property": ["r²SCAN single point with independent-particle optics (6 atoms, 450 k-points, 138 bands, k·p interpolation between the k-points): 3.6 min on 4 vCPUs (Intel Xeon)."]}}